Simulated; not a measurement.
{"formula": "Y2NiIr4P3", "space_group": "P-4m2", "property": "Bader charges", "method": {"name": "r²SCAN, with Bader's analysis of the density", "program": "our DFT code", "known_error": "In our tests on over 100 crystals, our DFT code's and VASP's mean charges of an element differed by 0.01 e in the median, and by about 0.3 e at most, in perchlorates, where our DFT code's match a calculation with all the electrons."}, "notes": ["Sites are numbered by element in the order of the structure's list, and are given only where an element's atoms differ by 0.05 e or more.", "A Bader charge is not an oxidation state: in a salt it's usually smaller, and in an alloy it also counts how the atoms share the space.", "Our own script averages the atoms' charges, and gives any maximum of the density on a bond between two like atoms of a non-metal or metalloid to those atoms.", "Electrons between the atoms, as in an electride, count as an atom's unless the density has a maximum there.", "The values leave out spin–orbit coupling."], "caution": "The crystal's structure or ground state is in some doubt; see the notes after the results.", "structure": {"cell": {"a": 4.041, "c": 9.731}, "sites": [["Y", "2g", 0, 0.5, 0.2432], ["Ni", "1a", 0, 0, 0], ["Ir", "1c", 0.5, 0.5, 0.5], ["Ir", "1d", 0, 0, 0.5], ["Ir", "2g", 0, 0.5, 0.8705], ["P", "1b", 0.5, 0.5, 0], ["P", "2g", 0, 0.5, 0.6391]], "relaxed_in": "r²SCAN", "starting_structure": "a calculated one from the Alexandria database"}, "values": {"mean_charges_e": {"Y": 1.81, "Ni": 0.08, "Ir": -0.75, "P": -0.23}, "charges_of_unlike_sites_e": {"Ir1": -0.54, "Ir2": -0.53, "Ir3": -0.97, "P1": -0.3, "P2": -0.19}, "mean_basin_volumes_Å3": {"Y": 13.9, "Ni": 11.3, "Ir": 19.3, "P": 14.2}}, "ground_state": {"method": "r²SCAN", "program": "our DFT code", "energy_above_hull_meV_per_atom": 39, "magnetic_order": "antiferromagnetic", "kind_of_order_is_decided_in_this_method": false}, "notes_on_the_results": {"notes": ["The remaining notes are on the crystal's structure and ground state.", "The magnetic order is undecided, since the lowest states are too close to rank with confidence. DFT often gives a metal weak moments that the real one lacks, so this one's may not be real.", "The moments vanish in a run with spin–orbit coupling, so the magnetic order that is given may exist only without it."]}, "run_times": {"this_property": ["Our DFT code, r²SCAN single point with Bader charges (20 atoms, 288 k-points, spin-polarised): 53 s on 16 vCPUs (AMD EPYC)."]}}